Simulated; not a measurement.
{"formula": "Sc4Al3Sn", "space_group": "Pmm2", "property": "Mössbauer parameters", "of": {"nucleus": "119Sn"}, "method": {"name": "r²SCAN", "program": "dft", "known_error": "In our tests its isomer shifts missed 27 measured ones by 0.12 mm/s on average, and its splittings were typically a quarter off, and too large for tin(II)."}, "notes": ["The parameters are for atoms at rest. Velocities are for the γ ray of 23.87 keV. The splitting has the sign of eQVzz, for the excited level's tabulated quadrupole moment Q of −132 mb (Stone, IAEA, INDC(NDS)-0833, 2021).", "The isomer shift is against CaSnO₃ or SnO₂, from the density at the nucleus by a straight line that is fitted to the measured shifts of 27 sites. How well it ranks similar crystals hasn't been tested.", "Spin–orbit coupling is left out, which can move the gradients at and beside Sn. In our tests it moved some heavy elements' by next to nothing, and Bi's in Bi₂Se₃ by over half."], "structure": {"cell": {"a": 4.014, "b": 4.152, "c": 10.521}, "sites": [["Sc", "1a", 0, 0, 0], ["Sc", "1b", 0, 0.5, 0.5037], ["Sc", "1c", 0.5, 0, 0.2819], ["Sc", "1d", 0.5, 0.5, 0.7709], ["Al", "1a", 0, 0, 0.7194], ["Al", "1b", 0, 0.5, 0.2279], ["Al", "1c", 0.5, 0, 0.5617], ["Sn", "1d", 0.5, 0.5, 0.0545]], "relaxed_in": "r²SCAN", "starting_structure": "a guess, made by putting other elements into a known structure and scaling its cell"}, "values": {"sites": {"Sn": {"isomer_shift_mm_per_s": 1.78, "quadrupole_splitting_mm_per_s": 0.49, "Vzz_1e21_V_per_m2": -5.79, "asymmetry": 0.44, "Vzz_axis": "along b"}}}, "ground_state": {"method": "r²SCAN", "program": "dft", "energy_above_hull_meV_per_atom": 125, "magnetic_order": "none"}, "notes_on_the_results": {"notes": ["By Löwdin's projections, Sn's valence shell holds 1.33 s and 3.32 p electrons, of which the p orbital along the axis of Vzz holds 1.19 electrons, and the two across it 1.06 each on average. These counts move charge from anions to cations, so they compare only between sites with like neighbours, and to about 0.03 electron. In our tests an imbalance of under 0.2 electron followed the gradient poorly. In a few test crystals an s electron was worth about +3.6 mm/s of shift, and a p electron −0.4."]}, "run_times": {"this_property": ["r²SCAN single point with electric field gradients, 2 runs (8 atoms): 13 s (1,056 k-points) and 27 s (2,340 k-points) on 16 vCPUs (AMD EPYC).", "r²SCAN single point (8 atoms, 480 k-points): 31 s on 4 vCPUs (AMD EPYC).", "Together these used 13 vCPU-minutes."]}}